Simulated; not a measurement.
{"material": "Ce(001) on LiNbO₃(11−20) (lithium niobate structure)", "family": "metal films on ceramics with which they would react", "design": {"metal": "Ce(001)", "substrate": "LiNbO3(11-20)"}, "method": "The DFT code. r²SCAN+rVV10 with PAW at 450 eV, with spin where the film is Fe, Co, Ni or Cr. A film of four planes (six for Ga, Sb and Bi) is strained to share a cell with the ceramic's slab, usually of up to 140 atoms. PET-MAD picks the best of 16 placings, and DFT relaxes the ceramic's upper half and the film's two nearest planes, with the rest of the film rigid. Barriers use the bulk's HSE06 band edges. Each material's crystal, surface energy and band edges were calculated once beforehand, and aren't among a design's timed runs.", "check_against_measurements": {"summary": "This method failed its check. On 45 pairs that would react, changes in the work of adhesion were 1.3 J/m² from those of liquid drops, mostly read at second hand, where 0.45 was allowed and predicting none gives 0.94. Under half of the large changes had the right sign. The drops' works were divided by 0.78, for temperature. A real drop lies on the products of its reaction, while this film lies on the unreacted crystal. The angle was not scored, and the height and any barrier are unchecked.", "properties": {}}, "no_result": "A structure did not settle.", "run_times": ["search of a film's placings with PET-MAD (164 atoms): 227 s on 16 vCPUs (Intel Xeon).", "r²SCAN+rVV10 relaxation of a slab, 14 runs (44 to 164 atoms): 2,693 to 10,326 s each on 16 vCPUs (AMD EPYC, Intel Xeon).", "r²SCAN+rVV10 relaxation of a slab (120 atoms): 118 s on 16 vCPUs (AMD EPYC)."]}